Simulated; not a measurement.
{"formula": "CrAsO4", "space_group": "Pnma", "property": "orbital make-up of the electronic states", "method": {"name": "r²SCAN+U (U = 1 eV on Cr), with Löwdin's projections of the states", "program": "our DFT code", "known_error": "In our tests on eleven compounds of Cr to Ni, VASP's U, which acts on other orbitals than our DFT code's, gave the d states 1 to 9 points more of the valence edge, in one made the lowest empty state another band's, and moved the d states' centre up by up to 0.4 eV and the anion's p down by up to 0.6 in the five where those were compared, while another choice of orbitals often changes a share by 10 to 60% of itself."}, "notes": ["Our DFT code projects the states on free atoms' orbitals, made orthogonal by Löwdin's method, and our own script averages over energy, so counts and shares are approximate.", "A shell's centre is the mean energy of the middle 80% of its filled states, over all its element's atoms, and its marks are the means around their 10% and 90% points. Its count includes its share of the bonds, so a formally empty shell has one too.", "What a shell has below the lowest energy that is counted, as in the 2s bands of N, O and F, is left out, so its count can be short.", "Energies are from the valence-band top, and states are counted down to −12 eV, or −17 for As 4s. A shell may have gaps between its marks, so its centre is a mean and needn't be a level. Weight in a distant band can pull a mark far out, and the centre too.", "The U lowers the filled states of the shell that it acts on and raises the empty ones, so these figures depend on its size.", "The shares of the highest filled and the lowest empty state are means over any states that are degenerate with them. Those within 0.3 eV can differ, since a flatter band nearby can outweigh that state.", "The rest of the states lies in shells that aren't named, such as most elements' outer s, or in no orbital, as between the atoms. Most metals' empty p shells aren't projected on, so their neighbours' counts and shares take in part of that weight.", "The remaining notes are on the crystal's structure and ground state.", "A real form can lie above another if it is made at high pressure or temperature. DFT can also misrank two forms, as r²SCAN puts rutile above anatase, and hcp Co above bcc.", "In our tests on oxides, the gap in r²SCAN with a U missed measured ones by 0.5 eV on average, and was about as often too wide as too narrow.", "r²SCAN+U can choose the wrong magnetic order, or give one to a crystal that really has none."], "caution": "The crystal's structure or ground state is in some doubt; see the notes after the results.", "structure": {"cell": {"a": 8.991, "b": 6.28, "c": 4.778}, "sites": [["Cr", "4a", 0, 0, 0], ["As", "4c", 0.1807, 0.25, 0.4775], ["O", "4c", 0.1144, 0.25, 0.8164], ["O", "4c", 0.3706, 0.25, 0.4126], ["O", "8d", 0.1253, 0.0246, 0.3269]], "relaxed_in": "r²SCAN+U (U = 1 eV on Cr)", "starting_structure": "a calculated one from the Materials Project"}, "values": {"filled_shells": {"Cr 3d": {"electrons_per_atom": 4.0, "centre_eV": -2.38, "lower_mark_eV": -5.7, "upper_mark_eV": -0.4}, "As 4s": {"electrons_per_atom": 0.5, "centre_eV": -9.56, "lower_mark_eV": -9.9, "upper_mark_eV": -6.9}, "As 4p": {"electrons_per_atom": 1.2, "centre_eV": -5.72, "lower_mark_eV": -6.9, "upper_mark_eV": -2.8}, "O 2p": {"electrons_per_atom": 5.0, "centre_eV": -3.52, "lower_mark_eV": -6.9, "upper_mark_eV": -1.3}}, "shares_within_0.3_eV_of_the_valence_band_top_percent": {"O 2p": 50, "Cr 3d": 46, "As 4p": 1, "the rest": 3}, "shares_within_0.3_eV_of_the_conduction_band_bottom_percent": {"Cr 3d": 68, "O 2p": 12, "As 4s": 3, "As 4p": 3, "the rest": 14}, "shares_of_the_highest_filled_state_percent": {"O 2p": 51, "Cr 3d": 44, "As 4p": 1, "the rest": 3}, "shares_of_the_lowest_empty_state_percent": {"Cr 3d": 67, "O 2p": 10, "As 4s": 4, "As 4p": 4, "the rest": 16}, "other_spins_edge_below_the_valence_band_top_eV": 1.03, "other_spins_edge_above_the_conduction_band_bottom_eV": 0.62, "top_and_bottom_have_opposite_spins": false}, "ground_state": {"method": "r²SCAN+U", "program": "our DFT code", "energy_above_hull_meV_per_atom": 19, "magnetic_order": "ferromagnetic", "kind_of_order_is_decided_in_this_method": false}, "notes_on_the_results": {"notes": ["The remaining notes are on the crystal's structure and ground state.", "The crystal lies 19 meV per atom above another structure of this formula, one from our own calculations in space group Pbcn.", "The magnetic order is undecided, since the lowest states are too close to rank with confidence.", "The gap depends on the order: in r²SCAN+U and on the same k-points, another state, with opposed spins and no net moment, has a gap that is 0.28 eV wider."]}, "run_times": {"this_property": ["Our DFT code, r²SCAN+U single point with density of states (24 atoms, 72 k-points, 756-point k-mesh for the density of states, spin-polarised): 1.7 min on 16 vCPUs (Intel Xeon)."]}}